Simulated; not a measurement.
{"formula": "YGaSi", "space_group": "Imma", "property": "plasma frequency and Fermi velocity", "method": {"name": "r²SCAN", "program": "The DFT code and BoltzTraP2 26.3.1", "known_error": "In our tests on 28 metals, its plasma frequencies missed the measured ones by 13% in the median and were mostly too high, most of all in the magnets Fe and FeSn, at 1.7 and 2.6 times the measured."}, "notes": ["BoltzTraP2 interpolated the bands from 1976 irreducible k-points. The sums over the Fermi surface are at 300 K, without spin–orbit coupling. The plasma frequency is Drude's, unscreened. All electrons are taken to have one mean free path λ, which isn't calculated. Correlations that make electrons heavier are left out."], "structure": {"cell": {"a": 4.164, "b": 8.121, "c": 6.995}, "sites": [["Y", "4a", 0, 0, 0], ["Ga", "4e", 0, 0.25, 0.3336], ["Si", "4e", 0, 0.25, 0.6718]], "relaxed_in": "r²SCAN", "starting_structure": "a calculated one from the Alexandria database"}, "values": {"plasma_frequency_eV": 3.45, "rms_fermi_velocity_1e5_m_per_s": 6.2, "resistivity_times_mean_free_path_1e-16_ohm_m2": 27.9, "lowest_plasma_frequency_eV": 2.78, "highest_plasma_frequency_eV": 4.14, "resistivity_times_mean_free_path_along_best_axis_1e-16_ohm_m2": 21.0, "resistivity_times_mean_free_path_along_worst_axis_1e-16_ohm_m2": 38.3}, "ground_state": {"method": "r²SCAN", "program": "dft", "energy_above_hull_meV_per_atom": 27, "magnetic_order": "none"}, "notes_on_the_results": {"notes": ["The plasma frequency is 4.14 eV along a, 3.30 along c and 2.78 along b, with a root mean square of 3.45. On their own k-mesh, these sums have 0.23 states per eV and atom at the Fermi level.", "The resistivity times λ is 21.0 × 10⁻¹⁶ Ω m² along a, 29.7 along c and 38.3 along b, with a harmonic mean of 27.9.", "The remaining notes are on the crystal's structure and ground state.", "The crystal lies 27 meV per atom above another structure of this formula, one from Alexandria in space group Imma too but with its atoms arranged differently."]}, "run_times": {"this_property": ["r²SCAN single point with band energies (6 atoms, 360 k-points, bands at 120 k-points): 20 s on 4 vCPUs (Intel Xeon).", "r²SCAN single point with band energies, 6 runs (6 atoms, 360 k-points): from 4 s (bands at 283 k-points) to 18 s (bands at 1,976 k-points) on 16 vCPUs, summing to 59 s.", "BoltzTraP2, band interpolation and Boltzmann transport, 4 runs (6 atoms, 3 bands): from 7 s (120 irreducible k-points) to 27 s (1,976 irreducible k-points) on 4 vCPUs (AMD EPYC), summing to 52 s.", "Together these used 21 vCPU-minutes."]}}